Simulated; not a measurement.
{"formula": "SrYMnSe4", "space_group": "P2_1/m", "property": "band gap and magnetic moments under pressure", "method": {"name": "r²SCAN+rVV10, from cells of slightly less and more volume with the shape and atoms relaxed, at 0 K", "program": "dft", "known_error": "In our tests of r²SCAN on nine mostly stiff crystals without moments, the gap's dE/d ln V was on average 1.0 eV from the measured one and its dE/dP 7 meV per GPa, though a soft crystal's error per GPa can be many times that, and those tests say nothing of a magnet's slopes."}, "notes": ["The remaining notes are on the crystal's structure and ground state.", "Without a U, the gap in r²SCAN+rVV10 of a compound with moments on an open d shell can be several times too narrow.", "r²SCAN+rVV10 can choose the wrong magnetic order, or give one to a crystal that really has none."], "caution": "Some of these results are doubtful; see the notes after them.", "structure": {"cell": {"a": 7.082, "b": 6.057, "c": 8.599, "beta": 107.59}, "sites": [["Sr", "2e", 0.2387, 0.25, 0.4406], ["Y", "2e", 0.2404, 0.25, 0.9348], ["Mn", "2e", 0.7467, 0.25, 0.8164], ["Se", "2e", 0.9329, 0.25, 0.6232], ["Se", "2e", 0.9392, 0.25, 0.1011], ["Se", "4f", 0.4783, 0.5126, 0.7686]], "relaxed_in": "r²SCAN+rVV10", "starting_structure": "a calculated one from the Alexandria database"}, "values": {"gap_slope_with_pressure_meV_per_GPa": -20.9, "gap_slope_with_log_volume_eV": 0.99, "least_direct_gap_slope_with_log_volume_eV": 1.03, "log_moment_slope_with_log_volume": 0.15, "hydrostatic_bulk_modulus_GPa": 47.2}, "ground_state": {"method": "r²SCAN+rVV10", "program": "dft", "energy_above_hull_meV_per_atom": 102, "band_gap_eV": 0.71, "magnetic_order": "antiferromagnetic"}, "notes_on_the_results": {"notes": ["With 2% less and more volume (steps of 0.02 in ln V), and the shape and atoms relaxed, in the same magnetic order, the pressure changes by +0.99 and −0.90 GPa, which is a bulk modulus of 47.2 GPa. Each 1% of volume changes a by 0.30%, b by 0.36% and c by 0.33%, and the angles too.", "The r²SCAN+rVV10 gap changes by −21 meV when squeezed and by +18 meV when stretched, so dE/d ln V is 0.99 eV and dE/dP is −20.9 meV per GPa.", "The least direct gap changes by −21 meV when squeezed and by +20 meV when stretched, so its dE/d ln V is 1.03 eV and its dE/dP is −21.7 meV per GPa.", "The integral of the spin density's size, which is 0.70 μB per atom, changes by −0.31% when squeezed and by +0.30% when stretched, so d ln m/d ln V is 0.15.", "A slope of under 1 eV in the volume is within the method's error, so even its sign is unsure.", "The remaining notes are on the crystal's structure and ground state.", "In its magnetic order, a distortion shifts atoms by up to 0.02 Å, which is averaged out in the structure that is given."]}, "run_times": {"this_property": ["r²SCAN+rVV10 relaxation in a fixed cell, 11 runs (28 atoms, 60 k-points, spin-polarised): from 2.2 min to 6.2 min (both of those: 3 steps) on 16 vCPUs, summing to 36 min.", "r²SCAN+rVV10 single point with band energies, 3 runs (28 atoms, 60 k-points, bands at 64 k-points, spin-polarised): 88 s to 1.7 min each on 16 vCPUs (AMD EPYC), summing to 4.9 min.", "Together these used 11 vCPU-hours."]}}